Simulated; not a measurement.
{"series": "Wurtzites with 2 C on anion sites and 2 O on anion sites, in a cell of 48 formula units, stress-free", "what_changes": "the host", "about": "These values are gathered from the members' own records, and the series may have further members that aren't given here. A pair of members is compared in the methods that have both. The methods disagree on it if two put it in opposite orders, each by more than any stated margin, and it's otherwise too close to tell if one is within that margin. Signs are counted likewise. A percentage is null where the mean size is within the margin. Agreement between methods doesn't show that they're right.", "quantities": [{"quantity": "the rock salt phase's energy over the wurtzite phase's, in meV per formula unit", "methods_and_checks": ["DFT, from structures that the learned potential PET-MAD proposed. Each semilocal functional has its own relaxations, and any other method is a single point on those of r²SCAN+rVV10. Rock salt's cations are always quasi-random. The nearest checks against measurements follow, for r²SCAN+rVV10. The dopant's share past which rock salt is lower than wurtzite, against where it first appears in films: 33% off on 4 values (mark 25%). This missed our marks. It's 49% against 35 to 40% in AlScN, 37% against 58% in ZnMgO, and 19% against 30% in AlCrN."], "members": [{"member": "AlN", "r²SCAN+rVV10": 292.5, "r²SCAN": 333.2, "PBEsol": 200.7, "LDA": 186.7, "HSE06": 282.4}, {"member": "Al0.75Sc0.25N", "r²SCAN+rVV10": 175.3, "r²SCAN": 218.3, "PBEsol": 91.2, "LDA": 71.8, "HSE06": 178.9}, {"member": "Al0.67Sc0.33N", "r²SCAN+rVV10": 118.1, "r²SCAN": 161.9, "PBEsol": 42.6, "LDA": 20.7, "HSE06": 126.6}], "agreement": {"margin": 2.0, "all methods": {"on_each_member's_sign": {"agree": 3, "disagree": 0}, "on_each_pair's_order": {"agree": 3, "disagree": 0}}, "r²SCAN against r²SCAN+rVV10": {"on_each_member's_sign": {"agree": 3, "disagree": 0}, "on_each_pair's_order": {"agree": 3, "disagree": 0}, "mean_difference": 42.5, "mean_absolute_difference_as_percent_of_the_mean_size": 21.8, "mean_absolute_difference_in_changes_between_members_as_percent_of_their_mean_size": 1.8}, "PBEsol against r²SCAN+rVV10": {"on_each_member's_sign": {"agree": 3, "disagree": 0}, "on_each_pair's_order": {"agree": 3, "disagree": 0}, "mean_difference": -83.8, "mean_absolute_difference_as_percent_of_the_mean_size": 42.9, "mean_absolute_difference_in_changes_between_members_as_percent_of_their_mean_size": 9.3}, "LDA against r²SCAN+rVV10": {"on_each_member's_sign": {"agree": 3, "disagree": 0}, "on_each_pair's_order": {"agree": 3, "disagree": 0}, "mean_difference": -102.0, "mean_absolute_difference_as_percent_of_the_mean_size": 52.3, "mean_absolute_difference_in_changes_between_members_as_percent_of_their_mean_size": 4.8}, "HSE06 against r²SCAN+rVV10": {"on_each_member's_sign": {"agree": 3, "disagree": 0}, "on_each_pair's_order": {"agree": 3, "disagree": 0}, "mean_difference": 0.667, "mean_absolute_difference_as_percent_of_the_mean_size": 3.8, "mean_absolute_difference_in_changes_between_members_as_percent_of_their_mean_size": 10.7}}}, {"quantity": "the wurtzite phase's gap, in eV", "methods_and_checks": ["DFT, from structures that the learned potential PET-MAD proposed. Each semilocal functional has its own relaxations, and any other method is a single point on those of r²SCAN+rVV10. The gap counts a defect's level. The nearest checks against measurements follow. The HSE06 gap, against AlScN, AlBN, AlYN and ZnMgO films: 12% off on 13 values (mark 10%); the changes are 39% off; 7 of 8 go the right way. This missed our marks."], "members": [{"member": "AlN", "r²SCAN+rVV10": 4.09, "r²SCAN": 4.1, "PBEsol": 3.4, "LDA": 3.64, "HSE06": 4.78}, {"member": "Al0.75Sc0.25N", "r²SCAN+rVV10": 2.93, "r²SCAN": 2.96, "PBEsol": 2.53, "LDA": 2.48, "HSE06": 3.72}, {"member": "Al0.67Sc0.33N", "r²SCAN+rVV10": 2.83, "r²SCAN": 2.85, "PBEsol": 2.41, "LDA": 2.33, "HSE06": 3.67}], "agreement": {"margin": 0.03, "all methods": {"on_each_member's_sign": {"agree": 3, "disagree": 0}, "on_each_pair's_order": {"agree": 3, "disagree": 0}}, "r²SCAN against r²SCAN+rVV10": {"on_each_member's_sign": {"agree": 3, "disagree": 0}, "on_each_pair's_order": {"agree": 3, "disagree": 0}, "mean_difference": 0.02, "mean_absolute_difference_as_percent_of_the_mean_size": 0.6, "mean_absolute_difference_in_changes_between_members_as_percent_of_their_mean_size": 1.6}, "PBEsol against r²SCAN+rVV10": {"on_each_member's_sign": {"agree": 3, "disagree": 0}, "on_each_pair's_order": {"agree": 3, "disagree": 0}, "mean_difference": -0.503, "mean_absolute_difference_as_percent_of_the_mean_size": 15.3, "mean_absolute_difference_in_changes_between_members_as_percent_of_their_mean_size": 23.0}, "LDA against r²SCAN+rVV10": {"on_each_member's_sign": {"agree": 3, "disagree": 0}, "on_each_pair's_order": {"agree": 3, "disagree": 0}, "mean_difference": -0.467, "mean_absolute_difference_as_percent_of_the_mean_size": 14.2, "mean_absolute_difference_in_changes_between_members_as_percent_of_their_mean_size": 4.0}, "HSE06 against r²SCAN+rVV10": {"on_each_member's_sign": {"agree": 3, "disagree": 0}, "on_each_pair's_order": {"agree": 3, "disagree": 0}, "mean_difference": 0.773, "mean_absolute_difference_as_percent_of_the_mean_size": 23.6, "mean_absolute_difference_in_changes_between_members_as_percent_of_their_mean_size": 11.9}}}, {"quantity": "the barrier to uniform reversal by the layered hexagonal structure, in meV per formula unit", "methods_and_checks": ["DFT, from structures that the learned potential PET-MAD proposed. Each semilocal functional has its own relaxations, and any other method is a single point on those of r²SCAN+rVV10. A barrier is its top over the starting state, so it leaves out the larger climb from any lower structure on the way. Barriers have no measured values. The nearest checks against measurements follow, for r²SCAN+rVV10. The steepest slope of a uniform reversal's energy against its polarisation, in stress-free cells, against alloy films' coercive fields: 4.0 times as large on 9 values (mark 50%). This missed our marks. In clamped AlScN it's 6 times. Films switch by nuclei and moving walls. That slope's relative changes, against those of coercive fields: the changes are 39% off; 12 of 14 go the right way. This met our marks."], "members": [{"member": "AlN", "r²SCAN+rVV10": 206.5, "r²SCAN": 215.2, "PBEsol": 176.0, "LDA": 174.7, "HSE06": 204.5}, {"member": "Al0.75Sc0.25N", "r²SCAN+rVV10": 114.1, "r²SCAN": 123.2, "PBEsol": 81.5, "LDA": 76.1, "HSE06": 112.0}, {"member": "Al0.67Sc0.33N", "r²SCAN+rVV10": 88.0, "r²SCAN": 97.0, "PBEsol": 56.9, "LDA": 50.6, "HSE06": 86.5}], "agreement": {"margin": 2.0, "all methods": {"on_each_member's_sign": {"agree": 3, "disagree": 0}, "on_each_pair's_order": {"agree": 3, "disagree": 0}}, "r²SCAN against r²SCAN+rVV10": {"on_each_member's_sign": {"agree": 3, "disagree": 0}, "on_each_pair's_order": {"agree": 3, "disagree": 0}, "mean_difference": 8.93, "mean_absolute_difference_as_percent_of_the_mean_size": 6.6, "mean_absolute_difference_in_changes_between_members_as_percent_of_their_mean_size": 0.3}, "PBEsol against r²SCAN+rVV10": {"on_each_member's_sign": {"agree": 3, "disagree": 0}, "on_each_pair's_order": {"agree": 3, "disagree": 0}, "mean_difference": -31.4, "mean_absolute_difference_as_percent_of_the_mean_size": 23.1, "mean_absolute_difference_in_changes_between_members_as_percent_of_their_mean_size": 1.8}, "LDA against r²SCAN+rVV10": {"on_each_member's_sign": {"agree": 3, "disagree": 0}, "on_each_pair's_order": {"agree": 3, "disagree": 0}, "mean_difference": -35.7, "mean_absolute_difference_as_percent_of_the_mean_size": 26.2, "mean_absolute_difference_in_changes_between_members_as_percent_of_their_mean_size": 5.2}, "HSE06 against r²SCAN+rVV10": {"on_each_member's_sign": {"agree": 3, "disagree": 0}, "on_each_pair's_order": {"agree": 3, "disagree": 0}, "mean_difference": -1.87, "mean_absolute_difference_as_percent_of_the_mean_size": 1.4, "mean_absolute_difference_in_changes_between_members_as_percent_of_their_mean_size": 0.5}}}, {"quantity": "the barrier on the lowest free path found, in meV per formula unit", "methods_and_checks": ["DFT, from structures that the learned potential PET-MAD proposed. Each semilocal functional has its own relaxations, and any other method is a single point on those of r²SCAN+rVV10. A barrier is its top over the starting state, so it leaves out the larger climb from any lower structure on the way. On a free path the rows of atoms needn't reverse in step, so its barrier depends on the cell's size. The main method is r²SCAN+rVV10. The other methods have only the saddle that is highest in the main one. Barriers have no measured values. The nearest checks against measurements follow, for r²SCAN+rVV10. The steepest slope of a uniform reversal's energy against its polarisation, in stress-free cells, against alloy films' coercive fields: 4.0 times as large on 9 values (mark 50%). This missed our marks. In clamped AlScN it's 6 times. Films switch by nuclei and moving walls. That slope's relative changes, against those of coercive fields: the changes are 39% off; 12 of 14 go the right way. This met our marks."], "members": [{"member": "AlN", "r²SCAN+rVV10": 85.0, "r²SCAN": 81.2, "PBEsol": 83.5, "LDA": 86.9, "HSE06": 82.0}, {"member": "Al0.75Sc0.25N", "r²SCAN+rVV10": 63.6, "r²SCAN": 61.9, "PBEsol": 60.5, "LDA": 61.7, "HSE06": 60.8}, {"member": "Al0.67Sc0.33N", "note": "Its own record lists a doubt. In LDA no saddle was found near the free path's top, so it has no value there.", "r²SCAN+rVV10": 66.5, "r²SCAN": 65.0, "PBEsol": 61.8, "HSE06": 64.3}], "agreement": {"margin": 2.0, "all methods": {"on_each_member's_sign": {"agree": 3, "disagree": 0}, "on_each_pair's_order": {"agree": 2, "disagree": 0, "too_close_to_tell": 1}}, "r²SCAN against r²SCAN+rVV10": {"on_each_member's_sign": {"agree": 3, "disagree": 0}, "on_each_pair's_order": {"agree": 3, "disagree": 0}, "mean_difference": -2.33, "mean_absolute_difference_as_percent_of_the_mean_size": 3.3, "mean_absolute_difference_in_changes_between_members_as_percent_of_their_mean_size": 10.7}, "PBEsol against r²SCAN+rVV10": {"on_each_member's_sign": {"agree": 3, "disagree": 0}, "on_each_pair's_order": {"agree": 2, "disagree": 0, "too_close_to_tell": 1}, "mean_difference": -3.1, "mean_absolute_difference_as_percent_of_the_mean_size": 4.3, "mean_absolute_difference_in_changes_between_members_as_percent_of_their_mean_size": 15.0}, "HSE06 against r²SCAN+rVV10": {"on_each_member's_sign": {"agree": 3, "disagree": 0}, "on_each_pair's_order": {"agree": 3, "disagree": 0}, "mean_difference": -2.67, "mean_absolute_difference_as_percent_of_the_mean_size": 3.7, "mean_absolute_difference_in_changes_between_members_as_percent_of_their_mean_size": 3.7}, "LDA against r²SCAN+rVV10": {"on_each_member's_sign": {"agree": 2, "disagree": 0}, "on_each_pair's_order": {"agree": 1, "disagree": 0}, "mean_difference": 0.0, "mean_absolute_difference_as_percent_of_the_mean_size": 2.6, "mean_absolute_difference_in_changes_between_members_as_percent_of_their_mean_size": 17.8}}}, {"quantity": "the polarisation that reverses by the layered hexagonal structure, in μC/cm²", "methods_and_checks": ["DFT, from structures that the learned potential PET-MAD proposed. Each semilocal functional has its own relaxations, and any other method is a single point on those of r²SCAN+rVV10. The nearest checks against measurements follow, for r²SCAN+rVV10. The polarisation, against the remanent one of AlScN, AlBN, AlYN, AlGdN, GaScN and ZnMgO films: 7% off on 15 values (mark 10%); the changes are 37% off; 6 of 6 go the right way. This met our marks."], "members": [{"member": "AlN", "r²SCAN+rVV10": 133.8, "r²SCAN": 133.6, "PBEsol": 132.6, "LDA": 134.7}, {"member": "Al0.75Sc0.25N", "r²SCAN+rVV10": 109.8, "r²SCAN": 110.3, "PBEsol": 108.0, "LDA": 108.7}, {"member": "Al0.67Sc0.33N", "r²SCAN+rVV10": 103.7, "r²SCAN": 104.9, "PBEsol": 100.8, "LDA": 100.5}], "agreement": {"margin": 0.3, "all methods": {"on_each_member's_sign": {"agree": 3, "disagree": 0}, "on_each_pair's_order": {"agree": 3, "disagree": 0}}, "r²SCAN against r²SCAN+rVV10": {"on_each_member's_sign": {"agree": 3, "disagree": 0}, "on_each_pair's_order": {"agree": 3, "disagree": 0}, "mean_difference": 0.5, "mean_absolute_difference_as_percent_of_the_mean_size": 0.5, "mean_absolute_difference_in_changes_between_members_as_percent_of_their_mean_size": 4.7}, "PBEsol against r²SCAN+rVV10": {"on_each_member's_sign": {"agree": 3, "disagree": 0}, "on_each_pair's_order": {"agree": 3, "disagree": 0}, "mean_difference": -1.97, "mean_absolute_difference_as_percent_of_the_mean_size": 1.7, "mean_absolute_difference_in_changes_between_members_as_percent_of_their_mean_size": 5.6}, "LDA against r²SCAN+rVV10": {"on_each_member's_sign": {"agree": 3, "disagree": 0}, "on_each_pair's_order": {"agree": 3, "disagree": 0}, "mean_difference": -1.13, "mean_absolute_difference_as_percent_of_the_mean_size": 1.5, "mean_absolute_difference_in_changes_between_members_as_percent_of_their_mean_size": 13.6}}}]}